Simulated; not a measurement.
{"formula": "CuNbF6", "space_group": "Fm-3m", "property": "spin–orbit splittings at the band edges", "method": {"name": "r²SCAN with spin–orbit coupling", "program": "dft", "known_error": "In our tests on 11 semiconductors with no atom heavier than tellurium, r²SCAN's split-off energies were typically 5% under the measured ones (in Carrier and Wei, arXiv:cond-mat/0403409), while its gaps are usually too narrow, and its spin splittings have had only one test against measurement (Sakano et al., arXiv:1205.3005)."}, "notes": ["The bands, and so the gap, were made self-consistent with spin–orbit coupling, with no atom moved.", "The crystal has an inversion, which with time reversal keeps every level twofold, so no band's spins are split.", "The remaining notes are on the crystal's structure and ground state.", "r²SCAN puts Cu's and Ag's filled d levels too high, so such a compound's gap is typically 1 to 2 eV too narrow, and can close."], "structure": {"cell": {"a": 8.13}, "sites": [["Cu", "4a", 0, 0, 0], ["Nb", "4b", 0.5, 0.5, 0.5], ["F", "24e", 0.2643, 0, 0]], "relaxed_in": "r²SCAN", "starting_structure": "a calculated one from the Open Quantum Materials Database"}, "values": {"r²SCAN_gap_without_the_coupling_eV": 0.7, "r²SCAN_gap_with_the_coupling_eV": 0.65, "valence_top_at": "L", "conduction_bottom_at": "L", "valence_spin_splitting_meV": 0, "valence_spin_splitting_coefficient_α_eV_Å": 0, "conduction_split_off_energy_eV": 0.13, "conduction_spin_splitting_meV": 0, "conduction_spin_splitting_coefficient_α_eV_Å": 0}, "ground_state": {"method": "r²SCAN", "program": "dft", "energy_above_hull_meV_per_atom": 46, "magnetic_order": "none"}, "notes_on_the_results": {"notes": ["Without the coupling, the conduction edge at L has three levels within 73 meV. With it, the second pair of levels there lies 61 meV higher than the first, and the third 174 meV higher. That fits one threefold level which the crystal field has split, with a split-off energy of 132 meV, though the levels' orbitals weren't examined.", "Without the coupling, the valence edge isn't a threefold level that lies clear of the other bands, so it gets no split-off energy."]}, "run_times": {"this_property": ["r²SCAN+SOC single point with band energies (8 atoms, 5×5×5 k-mesh, with a search for the band edges over many further k-points): 4 s on 16 vCPUs (AMD EPYC)."]}}